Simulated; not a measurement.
{"formula": "Ni3IrGe4", "space_group": "Pm", "property": "Bader charges", "method": {"name": "r²SCAN, with Bader's analysis of the density", "program": "our DFT code", "known_error": "In our tests on over 100 crystals, our DFT code's and VASP's mean charges of an element differed by 0.01 e in the median, and by about 0.3 e at most, in perchlorates, where our DFT code's match a calculation with all the electrons."}, "notes": ["Sites are numbered by element in the order of the structure's list, and are given only where an element's atoms differ by 0.05 e or more.", "A Bader charge is not an oxidation state: in a salt it's usually smaller, and in an alloy it also counts how the atoms share the space.", "Our own script averages the atoms' charges, and gives any maximum of the density on a bond between two like atoms of a non-metal or metalloid to those atoms.", "Electrons between the atoms, as in an electride, count as an atom's unless the density has a maximum there.", "The values leave out spin–orbit coupling."], "values": {"mean_charges_e": {"Ni": -0.11, "Ir": -0.78, "Ge": 0.28}, "charges_of_unlike_sites_e": {"Ni1": -0.12, "Ni2": -0.16, "Ni3": -0.05, "Ge1": 0.29, "Ge2": 0.33, "Ge3": 0.23, "Ge4": 0.26}, "mean_basin_volumes_Å3": {"Ni": 11.9, "Ir": 18.5, "Ge": 14.3}}, "structure": {"cell": {"a": 5.359, "b": 3.478, "c": 5.978, "beta": 90.04}, "sites": [["Ni", "1a", 0, 0, 0], ["Ni", "1a", 0.4941, 0, 0.1056], ["Ni", "1b", 0.5046, 0.5, 0.4965], ["Ir", "1b", 0.0031, 0.5, 0.6108], ["Ge", "1a", 0.3173, 0, 0.724], ["Ge", "1a", 0.8056, 0, 0.3761], ["Ge", "1b", 0.1933, 0.5, 0.2166], ["Ge", "1b", 0.6899, 0.5, 0.898]], "relaxed_in": "r²SCAN", "starting_structure": "a calculated one from the Open Quantum Materials Database"}, "ground_state": {"method": "r²SCAN", "program": "our DFT code", "energy_above_hull_meV_per_atom": 8, "magnetic_order": "none"}, "run_times": {"this_property": ["Our DFT code, r²SCAN single point with Bader charges (8 atoms, 792 k-points): 26 s on 16 vCPUs (AMD EPYC)."]}}